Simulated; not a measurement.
{"formula": "Cs2InBi2", "space_group": "C2/m", "property": "relaxed structure and formation energy", "method": {"name": "r²SCAN+rVV10", "program": "our DFT code"}, "notes": ["A learned potential took the relaxation's first steps, and DFT finished it. No distortion of lower symmetry was looked for, except any that an order of spins or orbitals brings, so the crystal may be unstable against one.", "The hull is built from a list of measured and predicted phases of these elements, in the same method. Most of those were relaxed by a learned potential and then loosely by DFT, which in a few left the potential's cell as it was.", "Without spin–orbit coupling, which lowers free atoms of Tl, Pb, Bi and Po, the cohesive energy is too high.", "The states at the Fermi level are averaged over about 0.1 eV.", "A label such as Cs1 counts that element's sites, in the structure's order.", "The formation energy is relative to bcc Cs, fcc In and rhombohedral Bi.", "Our list of phases has no other structure of this formula, so none was compared."], "values": {"formation_energy_eV_per_atom": -0.454, "energy_above_hull_meV_per_atom": 53, "cohesive_energy_eV_per_atom": 2.31, "band_gap_eV": 0.0, "states_at_fermi_level_per_eV_per_atom": 0.3, "unenhanced_sommerfeld_coefficient_mJ_per_K2_per_mol_of_atoms": 0.71, "density_g_per_cm3": 6.25, "volume_Å3_per_atom": 42.46, "magnetic_order": "none", "formation_energy_with_spin_orbit_eV_per_atom": -0.481, "band_gap_with_spin_orbit_eV": 0.0, "states_at_fermi_level_with_spin_orbit_per_eV_per_atom": 0.17, "dimensions_of_bonding": 3, "is_polar": false, "nearest_neighbours_Å": {"In–Bi": 3.0, "Cs–Bi": 3.66}, "neighbours": {"Cs1": "7 Bi at 3.84 to 4.50 Å, 4 In (2 at 3.97, 1 at 4.27 and 1 at 4.37 Å) and 4 Cs (1 at 4.02 and 3 at 4.75 Å)", "Cs2": "6 Bi at 3.66 to 4.37 Å, 2 In at 4.13 Å and 6 Cs (2 at 4.56 and 4 at 4.75 Å)", "In": "4 Bi (1 at 3.00, 1 at 3.02 and 2 at 3.10 Å), 6 Cs at 3.97 to 4.37 Å and 2 In at 4.17 Å", "Bi1": "3 In (1 at 3.00 and 2 at 3.10 Å) and 5 Cs (1 at 3.66, 2 at 3.87 and 2 at 4.08 Å) [1 more Cs at 4.50 Å]", "Bi2": "1 In at 3.02 Å, 1 Bi at 3.09 Å (In–Bi–Bi 117°) and 7 Cs at 3.76 to 4.37 Å"}, "lowest_mixture_of_other_formulas": [{"formula": "Cs7In4Bi6", "space_group": "P-1", "share_of_atoms": 0.85, "formation_energy_eV_per_atom": -0.53, "structure_is_from": "the Materials Project"}, {"formula": "CsBi2", "space_group": "Fd-3m", "share_of_atoms": 0.15, "formation_energy_eV_per_atom": -0.383, "structure_is_from": "the Materials Project"}], "energy_above_that_mixture_meV_per_atom": 53}, "structure": {"cell": {"a": 14.656, "b": 5.268, "c": 12.678, "beta": 119.81}, "sites": [["Cs", "4i", 0.0095, 0, 0.1637], ["Cs", "4i", 0.1864, 0, 0.5955], ["In", "4i", 0.2995, 0, 0.146], ["Bi", "4i", 0.3288, 0, 0.9279], ["Bi", "4i", 0.4938, 0, 0.6181]], "relaxed_in": "r²SCAN+rVV10", "before_relaxation": {"source": "a calculated one from the Alexandria database", "space_group": "C2/m", "cell": {"a": 15.272, "b": 5.365, "c": 13.008, "beta": 120.8}, "sites": [["Cs", "4i", 0.009, 0, 0.1674], ["Cs", "4i", 0.1806, 0, 0.5975], ["In", "4i", 0.2958, 0, 0.1414], ["Bi", "4i", 0.3311, 0, 0.9297], ["Bi", "4i", 0.4967, 0, 0.6178]]}}, "notes_on_the_results": {"notes": ["The values with spin–orbit coupling rest on a further run, with no atom moved. All the others leave it out. In our tests on six compounds, our DFT code and VASP differed by 0.01 eV per atom on average in the coupling's effect on the formation energy. The coupling's change in the states at the Fermi level is only rough, above all near a band's edge, since its tetrahedra aren't corrected for the bands' curvature.", "No moments survive from a start with parallel spins."], "on_the_method": {"known_error": "On compounds with a large volume per atom in our tests, it missed measured formation enthalpies by 0.06 eV per atom and volumes by 1.7% on average. Its competing phases and elements may have used any of our builds. Put on one zero, their energies agreed within 0.13 meV per atom in nine of ten, but about one magnetic run in fifty ended in another state."}}, "run_times": {"relaxation_and_ground_state": ["The learned potential PET-MAD, first guess at the structure, which DFT may not use (10 atoms): 9 s on 4 vCPUs (AMD EPYC).", "Our DFT code, r²SCAN+rVV10 single point, 2 runs (10 atoms): 23 s (80 k-points, light settings) and 33 s (20 k-points, spin-polarised) on 4 vCPUs (Intel Xeon).", "Our DFT code, r²SCAN+rVV10 single point (10 atoms, 80 k-points, spin-polarised, light settings): 13 s on 16 vCPUs (Intel Xeon).", "Our DFT code, r²SCAN+rVV10 relaxation, 2 runs (10 atoms): 16 s (240 k-points, 2 steps) and 37 s (108 k-points, 9 steps) on 16 vCPUs (Intel Xeon).", "Our DFT code, r²SCAN+rVV10 single point with band energies (10 atoms, 108 k-points, bands at 168 k-points): 42 s on 16 vCPUs (Intel Xeon).", "Our DFT code, r²SCAN+rVV10 single point with density of states (10 atoms, 60 k-points, 480-point k-mesh for the density of states): 16 s on 16 vCPUs (Intel Xeon).", "Our DFT code, r²SCAN+rVV10+SOC single point with density of states (10 atoms, 60 k-points, 480-point k-mesh for the density of states): 72 s on 16 vCPUs (Intel Xeon).", "Together these used 57 vCPU-minutes."]}}